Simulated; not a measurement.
{"formula": "TiMn2", "space_group": "P6_3/mmc", "property": "shifts of the vibrations at Γ with pressure", "method": {"name": "harmonic modes at Γ, from force constants by displacements in r²SCAN, in cells with 2% less and more volume, with the shape and atoms relaxed, in the same magnetic order", "program": "The DFT code, with our own scripts for the modes and their slopes", "known_error": "In our only test on a metal, Sb, the slope was nearly twice the measured one, while in 14 insulators without moments, half of 62 measured slopes, all under 10 cm⁻¹ per GPa, were met within 0.4."}, "notes": ["A Grüneisen parameter is −d ln ν/d ln V, and a slope is that times the frequency over the bulk modulus, both at zero pressure and 0 K.", "In our tests, two codes' Grüneisen parameters differed by up to 0.15 for lines above 170 cm⁻¹, and mostly by up to 0.4 for those from 90 to 150, and none under 90 was compared. For a line near 90 cm⁻¹ that pressure softens fast, they were −5.9 and −4.4.", "In our tests on 20 non-magnetic metals in r²SCAN, 1.5 times the k-points along each axis changed the highest line's Grüneisen parameter by 3% or less in 18, and by 10 and 14% in the other two.", "The magnetic order lowers the symmetry, and so splits some lines. Their means are given.", "The k-points can move a metal's low modes far: in our tests a denser mesh raised one by half in one metal, and made a large imaginary one real in another.", "The remaining notes are on the crystal's structure and ground state.", "r²SCAN can give a metal moments that are too large, or that the real one lacks, and can choose the wrong order."], "caution": "Some of these results are doubtful; see the notes after them.", "values": {"highest_mode_slope_cm-1_per_GPa": 4.9, "highest_mode_gruneisen_parameter": 1.13, "least_gruneisen_parameter_of_modes_from_50_cm-1": 0.7, "modes": [{"frequency_cm-1": 136, "symmetry": "E2g", "allowed_in": "Raman", "gruneisen_parameter": 1.1, "slope_cm-1_per_GPa": 1.6, "kinetic_energy_and_motion": "Mn 93%"}, {"frequency_cm-1": 143, "symmetry": "E2u", "allowed_in": "neither Raman nor infrared", "gruneisen_parameter": 1.6, "slope_cm-1_per_GPa": 2.7, "kinetic_energy_and_motion": "Mn 96%"}, {"frequency_cm-1": 160, "symmetry": "E2u", "allowed_in": "neither Raman nor infrared", "gruneisen_parameter": 0.7, "slope_cm-1_per_GPa": 1.2, "kinetic_energy_and_motion": "Ti 65%, Mn 35%"}, {"frequency_cm-1": 170, "symmetry": "B1u", "allowed_in": "neither Raman nor infrared", "gruneisen_parameter": 1.5, "slope_cm-1_per_GPa": 2.9, "kinetic_energy_and_motion": "Mn 100%"}, {"frequency_cm-1": 172, "symmetry": "A2g", "allowed_in": "neither Raman nor infrared", "gruneisen_parameter": 1.4, "slope_cm-1_per_GPa": 2.8, "kinetic_energy_and_motion": "Mn 100%"}, {"frequency_cm-1": 179, "symmetry": "E1g", "allowed_in": "Raman", "gruneisen_parameter": 1.22, "slope_cm-1_per_GPa": 2.5, "kinetic_energy_and_motion": "Mn 98%"}, {"frequency_cm-1": 185, "symmetry": "B1g", "allowed_in": "neither Raman nor infrared", "gruneisen_parameter": 1.45, "slope_cm-1_per_GPa": 3.1, "kinetic_energy_and_motion": "Mn 100%"}, {"frequency_cm-1": 196, "symmetry": "E1u", "allowed_in": "infrared", "gruneisen_parameter": 1.08, "slope_cm-1_per_GPa": 2.4, "kinetic_energy_and_motion": "Mn 60%, Ti 40%"}, {"frequency_cm-1": 208, "symmetry": "B1g", "allowed_in": "neither Raman nor infrared", "gruneisen_parameter": 0.99, "slope_cm-1_per_GPa": 2.4, "kinetic_energy_and_motion": "Ti 100%"}, {"frequency_cm-1": 211, "symmetry": "A2u", "allowed_in": "infrared", "gruneisen_parameter": 0.93, "slope_cm-1_per_GPa": 2.3, "kinetic_energy_and_motion": "Ti 68%, Mn 32%"}, {"frequency_cm-1": 212, "symmetry": "B2u", "allowed_in": "neither Raman nor infrared", "gruneisen_parameter": 1.24, "slope_cm-1_per_GPa": 3.0, "kinetic_energy_and_motion": "Ti 92%"}, {"frequency_cm-1": 223, "symmetry": "E1u", "allowed_in": "infrared", "gruneisen_parameter": 1.34, "slope_cm-1_per_GPa": 3.5, "kinetic_energy_and_motion": "Mn 77%, Ti 23%"}, {"frequency_cm-1": 226, "symmetry": "E2g", "allowed_in": "Raman", "gruneisen_parameter": 1.32, "slope_cm-1_per_GPa": 3.5, "kinetic_energy_and_motion": "Ti 82%, Mn 18%"}, {"frequency_cm-1": 238, "symmetry": "E1g", "allowed_in": "Raman", "gruneisen_parameter": 1.36, "slope_cm-1_per_GPa": 3.7, "kinetic_energy_and_motion": "Ti 98%"}, {"frequency_cm-1": 241, "symmetry": "B2u", "allowed_in": "neither Raman nor infrared", "gruneisen_parameter": 0.76, "slope_cm-1_per_GPa": 2.1, "kinetic_energy_and_motion": "Mn 94%"}, {"frequency_cm-1": 247, "symmetry": "E2u", "allowed_in": "neither Raman nor infrared", "gruneisen_parameter": 1.3, "slope_cm-1_per_GPa": 3.7, "kinetic_energy_and_motion": "Mn 69%, Ti 31%"}, {"frequency_cm-1": 254, "symmetry": "A1g", "allowed_in": "Raman", "gruneisen_parameter": 1.03, "slope_cm-1_per_GPa": 3.0, "kinetic_energy_and_motion": "Ti 100%"}, {"frequency_cm-1": 279, "symmetry": "E2g", "allowed_in": "Raman", "gruneisen_parameter": 1.38, "slope_cm-1_per_GPa": 4.5, "kinetic_energy_and_motion": "Mn 89%"}, {"frequency_cm-1": 282, "symmetry": "E1u", "allowed_in": "infrared", "gruneisen_parameter": 1.21, "slope_cm-1_per_GPa": 4.0, "kinetic_energy_and_motion": "Mn 94%"}, {"frequency_cm-1": 288, "symmetry": "A2u", "allowed_in": "infrared", "gruneisen_parameter": 1.13, "slope_cm-1_per_GPa": 3.8, "kinetic_energy_and_motion": "Mn 98%"}, {"frequency_cm-1": 362, "symmetry": "A1g", "allowed_in": "Raman", "gruneisen_parameter": 1.11, "slope_cm-1_per_GPa": 4.7, "kinetic_energy_and_motion": "Mn 100%"}, {"frequency_cm-1": 373, "symmetry": "B2u", "allowed_in": "neither Raman nor infrared", "gruneisen_parameter": 1.13, "slope_cm-1_per_GPa": 4.9, "kinetic_energy_and_motion": "Mn 98%"}], "bulk_modulus_GPa": 86, "percent_change_of_axes_for_1_percent_of_volume": {"a": 0.35, "c": 0.31}}, "structure": {"cell": {"a": 4.985, "c": 7.91}, "sites": [["Ti", "4f", "1/3", "2/3", 0.0695], ["Mn", "2a", 0, 0, 0], ["Mn", "6h", 0.8277, 0.6554, 0.25]], "relaxed_in": "r²SCAN", "starting_structure": "a measured one from the Crystallography Open Database"}, "ground_state": {"method": "r²SCAN", "program": "dft", "energy_above_hull_meV_per_atom": 0, "magnetic_order": "antiferromagnetic"}, "notes_on_the_results": {"notes": ["If it's really a metal, free electrons largely hide the infrared lines.", "A separate calculation of its harmonic spectrum, by frozen waves, found no imaginary mode at its own wavevectors.", "The remaining notes are on the crystal's structure and ground state.", "Its volume ends 6% larger than in the measured structure from which it began, which is beyond the usual error.", "In its magnetic order, a distortion strains the crystal by up to 1.7% and shifts atoms by up to 0.09 Å, which is averaged out in the structure that is given."]}, "run_times": {"this_property": ["r²SCAN relaxation in a fixed cell, 6 runs (24 atoms, 280 k-points, spin-polarised): from 43 s (1 step) to 1.7 min (5 steps) on 16 vCPUs (AMD EPYC), summing to 6.6 min.", "r²SCAN finite-difference Γ-point phonons with their ground state, 3 runs (24 atoms, 280 k-points, spin-polarised): 91 min to 2.2 h each on 16 vCPUs (AMD EPYC), summing to 5.5 h.", "Together these used 90 vCPU-hours."]}}